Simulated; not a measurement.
{"formula": "LaFe3Si2", "space_group": "P6_3/mmc", "property": "magnetocrystalline anisotropy and orbital moments", "method": {"name": "r²SCAN with spin–orbit coupling, in the projected form, by second variation, summed by tetrahedra", "program": "dft", "known_error": "On 20 ferromagnetic metals in our tests, given their measured structures and orders, it had the measured easy direction for 16 and the anisotropy constant within a factor of two for 10, but another order can reverse its sign. r²SCAN has no unique form for spins that can tilt. On 60 random magnets with small cells, in the DFT code but with smearing, older PAW data and coarser k-meshes, the spin–orbit part in its multicollinear form, which we trust less, differed from the projected form's by a median of 21%, and had the other sign for 6. In the projected form, second variation came within 10% of self-consistent runs for 56 of the 58 of those that had both."}, "notes": ["The anisotropy is for 0 K, and includes the dipolar energy. We haven't tested the orbital moments against measurements.", "An element's sites are numbered as they come in the structure.", "The remaining notes are on the crystal's structure and ground state.", "r²SCAN can give a metal moments that are too large, or that the real one lacks, and can choose the wrong order."], "values": {"anisotropy_constant_MJ_per_m3": -0.54, "anisotropy_energy_meV_per_magnetic_atom": -0.11, "easy_plane_at_right_angles_to": "c", "direction_is_clear_of_the_k_point_error": true, "field_that_turns_it_out_of_the_plane_T": 1.8, "spin_magnetisation_T": 0.75, "orbital_moments_μB": {"spins along c": {"La": -0.01, "Fe1": 0.043, "Fe2": 0.046, "Si": -0.002}, "spins along a": {"La": -0.017, "Fe1": 0.048, "Fe2": 0.06, "Si": -0.002}}}, "structure": {"cell": {"a": 3.994, "c": 14.191}, "sites": [["La", "2b", 0, 0, 0.25], ["Fe", "2a", 0, 0, 0], ["Fe", "4f", "1/3", "2/3", 0.0659], ["Si", "4f", "1/3", "2/3", 0.5998]], "relaxed_in": "r²SCAN", "starting_structure": "a calculated one from the Alexandria database"}, "ground_state": {"method": "r²SCAN", "program": "dft", "energy_above_hull_meV_per_atom": 0, "magnetic_order": "ferromagnetic"}, "notes_on_the_results": {"notes": ["Spin–orbit coupling is added to the collinear state by second variation. In r²SCAN the spin moments within atomic spheres are La −0.09, Fe1 2.77, Fe2 2.00, Si −0.06 μB.", "The spins lie in the plane at right angles to c. Along c they cost 0.110 meV per magnetic atom more, so K = −0.54 MJ/m³, to within about 0.02 from the k-points and how they are summed.", "In meV per magnetic atom, the energy along a less that along c is made of −0.049 from spin–orbit coupling in second variation with smearing, −0.006 from removing the smearing and −0.055 from the dipolar fields between the atoms (without a sample's shape). Half the change in each element's spin–orbit energy is La −0.031, Fe −0.022, Si +0.002. That splits what two elements cause together equally between them, and would add up to the first part if second order were exact.", "Orbital moments are means over a site's atoms, projected on orthogonalised (Löwdin) atomic orbitals, in second variation, and positive where parallel to the atom's spin.", "As a magnet it has no easy axis, and so no magnetic hardness.", "The dipolar part is summed over the spin density of the run without spin–orbit coupling. It leaves out each atom's field on itself, taking an atom to be all the points that lie nearest to it. With touching spheres as the atoms, it would be −0.056 meV per magnetic atom, in place of −0.055.", "In its projected form, r²SCAN sees the spin density only along the direction that is being tested, so a tilt of the spins away from that direction has no exchange field.", "The finest k-mesh has 2,400 points. The directions' energies are summed on it by tetrahedra, which have no smearing but converge more slowly with the k-mesh. The density, the spin and orbital moments and the elements' shares have a Gaussian smearing of 0.1 eV. The PAW data and the cutoff, of 561 eV, are the defaults of the DFT code."]}, "run_times": {"this_property": ["r²SCAN single point (12 atoms, 300 k-points, spin-polarised): 32 s on 4 vCPUs (Intel Xeon).", "NumPy and SciPy, dipolar sum over the spin density: 8 s on 4 vCPUs (Intel Xeon).", "r²SCAN single point with force-theorem magnetic anisotropy, continued from the converged state (12 atoms, 300 k-points, 2,400-point k-mesh for the non-self-consistent bands, spin-polarised): 4.5 min on 4 vCPUs (Intel Xeon).", "Together these used 21 vCPU-minutes."]}}